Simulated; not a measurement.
{"formula": "CaMg(AsO4)F", "space_group": "C2/c", "property": "point defect", "of": {"defect": "interstitial H"}, "method": {"name": "HSE06 supercell at one k-point, with the atoms held where r²SCAN left them after a search in PBEsol, and corrected for its size", "program": "VASP 6.6.1, with our DFT code for the band gap and the permittivities, and pydefect 0.10.1 for the correction"}, "notes": ["Charges from +1 to −1 were calculated, in a supercell of 80 atoms whose images lie 10.0 Å apart. There, at one mean-value k-point, away from Γ, VASP relaxed eleven defect structures with PBEsol, and then, with r²SCAN, the best at each charge that the defect held. A relaxation stops, often at its first step in the second functional, once it is predicted to gain under 4 meV more in the first or 8 meV in the second, and that gain is counted. One that runs out of steps may have up to 50 meV left. The size correction (after Kumagai and Oba) uses a static permittivity of 7.9 to 15.1 by axis.", "Only its likeliest places were calculated, so a lower one may have been missed. Only the nearest neighbours are listed, so longer bonds may be left out.", "The remaining notes are on the crystal's structure and ground state.", "The gap in r²SCAN is typically 20 to 30% too narrow, by our tests."], "caution": "Some of these results are doubtful; see the notes after them.", "structure": {"cell": {"a": 6.698, "b": 8.944, "c": 7.066, "beta": 113.42}, "sites": [["Ca", "4e", 0, 0.3322, 0.25], ["Mg", "4a", 0, 0, 0], ["As", "4e", 0, 0.6787, 0.25], ["O", "8f", 0.1133, 0.2152, 0.6203], ["O", "8f", 0.179, 0.438, 0.9231], ["F", "4e", 0, 0.0818, 0.25]], "relaxed_in": "r²SCAN", "starting_structure": "a calculated one from the Materials Project"}, "values": {"host_band_gap_eV": 6.32, "stable_charges": [1, -1], "transition_levels": [{"charges": "+1/-1", "above_valence_band_eV": 4.45, "below_conduction_band_eV": 1.86}]}, "ground_state": {"method": "r²SCAN", "program": "our DFT code", "energy_above_hull_meV_per_atom": 0, "magnetic_order": "none"}, "notes_on_the_results": {"notes": ["VASP then ran HSE06 on four of the defect's structures and on the perfect cell, with the atoms held. Those are the states that were stable in r²SCAN or might become so, and the hybrid hasn't tested any other charge. The valence-band top is the perfect cell's highest level, moved by r²SCAN's step from its k-point to the true top, and the gap of 6.3 eV is HSE06's by our DFT code.", "As the Fermi level rises through the gap, the defect's charge goes from +1 to −1. (+1/−1) lies 4.45 eV above the valence-band top and 1.86 eV below the conduction-band bottom. It takes more than one electron at once (negative U), and there the charge 0 lies 0.59 eV higher.", "Counting from the valence-band top, the study from r²SCAN's energies, in the same gap, has (+1/−1) at 4.37 eV.", "At a charge of +1, it has 1 O at 0.99 Å. At a charge of −1, it has 1 O at 0.96 Å, and one O atom has moved 0.9 Å towards it.", "In r²SCAN the lowest state at a charge of −1 came from the proton's own structure, and lies 0.57 eV below the best from the other starting structures. From +1 to that state the H stays bonded to O, and one As–O bond lengthens from 1.82 to 2.48 Å.", "HSE06 often makes so wide a gap too narrow, by a few tenths of an eV or, in the widest, by over 2 eV, so levels may lie further from one edge or both than is given, and one just inside the true gap may be missed.", "The remaining notes are on the crystal's structure and ground state.", "The crystal's relaxation began in space group Cc with 16 atoms in the primitive cell, and ended within 0.03 Å of the higher symmetry of space group C2/c."], "on_the_method": {"known_error": "This sort of defect wasn't checked systematically, but donors' levels deeper than 0.1 eV were 0.3 eV from measured ones on average, and anion vacancies' 0.5 eV."}}, "run_times": {"this_property": ["Our DFT code, r²SCAN single point (16 atoms, 48 k-points): 9 s on 4 vCPUs (AMD EPYC).", "Our DFT code, HSE06 single point (16 atoms, 30 k-points): 26 s on 16 vCPUs (AMD EPYC).", "Our DFT code, r²SCAN single point with band energies (16 atoms, 120 k-points, bands at 4 k-points): 17 s on 4 vCPUs (AMD EPYC).", "Our DFT code, r²SCAN DFPT Γ-point phonons, permittivity and Born charges with their ground state (16 atoms, 48 k-points, further k-points of its own for the field's response): 34 s on 16 vCPUs (AMD EPYC).", "pydefect, finite-size charge corrections, 15 runs: 2 to 3 s each on 4 vCPUs (AMD EPYC), summing to 37 s.", "Its runs, timed or not, include those on the perfect crystal, and the semilocal search for the defect's structures."]}}